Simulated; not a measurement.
{"formula": "Y3Mg2CrS8", "space_group": "R-3m", "property": "band gap and magnetic moments under pressure", "method": {"name": "r²SCAN, from cells of slightly less and more volume with the shape and atoms relaxed, at 0 K", "program": "dft", "known_error": "In our tests of r²SCAN on nine mostly stiff crystals without moments, the gap's dE/d ln V was on average 1.0 eV from the measured one and its dE/dP 7 meV per GPa, though a soft crystal's error per GPa can be many times that, and those tests say nothing of a magnet's slopes."}, "notes": ["The remaining notes are on the crystal's structure and ground state.", "r²SCAN can choose the wrong magnetic order, or give one to a crystal that really has none."], "caution": "Some of these results are doubtful; see the notes after them.", "structure": {"cell": {"a": 7.756, "c": 18.717}, "sites": [["Y", "9d", 0.5, 0, 0.5], ["Mg", "6c", 0, 0, 0.3741], ["Cr", "3a", 0, 0, 0], ["S", "6c", 0, 0, 0.2455], ["S", "18h", 0.1533, 0.8467, 0.0771]], "relaxed_in": "r²SCAN", "starting_structure": "a calculated one from the Materials Project"}, "values": {"gap_slope_with_pressure_meV_per_GPa": 11.0, "gap_slope_with_log_volume_eV": -0.76, "least_direct_gap_slope_with_log_volume_eV": -0.88, "log_moment_slope_with_log_volume": 0.33, "hydrostatic_bulk_modulus_GPa": 68.5}, "ground_state": {"method": "r²SCAN", "program": "dft", "energy_above_hull_meV_per_atom": 60, "band_gap_eV": 1.65, "magnetic_order": "antiferromagnetic"}, "notes_on_the_results": {"notes": ["With 2% less and more volume (steps of 0.02 in ln V), and the shape and atoms relaxed, in the same magnetic order, the pressure changes by +1.43 and −1.31 GPa, which is a bulk modulus of 68.5 GPa. Each 1% of volume changes a by 0.33% and c by 0.34%.", "The r²SCAN gap changes by +14 meV when squeezed and by −16 meV when stretched, so dE/d ln V is −0.76 eV and dE/dP is 11.0 meV per GPa.", "The least direct gap changes by +17 meV when squeezed and by −18 meV when stretched, so its dE/d ln V is −0.88 eV and its dE/dP is 12.8 meV per GPa.", "The integral of the spin density's size, which is 0.26 μB per atom, changes by −0.63% when squeezed and by +0.67% when stretched, so d ln m/d ln V is 0.33.", "A slope of under 1 eV in the volume is within the method's error, so even its sign is unsure.", "The remaining notes are on the crystal's structure and ground state.", "Without a U, the gap in r²SCAN of a compound with moments on an open d shell can be several times too narrow."]}, "run_times": {"this_property": ["r²SCAN relaxation in a fixed cell, 7 runs (28 atoms, 75 k-points, spin-polarised): from 35 s (1 step) to 68 s (4 steps) on 16 vCPUs (AMD EPYC), summing to 6.3 min.", "r²SCAN single point with band energies, 3 runs (28 atoms, 75 k-points, spin-polarised): from 38 s to 45 s (both of those: bands at 39 k-points) on 16 vCPUs (AMD EPYC), summing to 2.0 min.", "Together these used 2.2 vCPU-hours."]}}